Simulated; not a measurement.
{"formula": "ScCrAs2", "space_group": "R-3m", "property": "orbital make-up of the electronic states", "method": {"name": "r²SCAN, with Löwdin's projections of the states", "program": "our DFT code", "known_error": "In our tests on 61 crystals, our DFT code and VASP agreed within 0.05 eV on a centre and 1 point on a share nine times in ten, but another choice of orbitals often changes a share by 10 to 60% of itself, and typically moves a centre by 0.1 eV, or by 0.3 for an early metal's d and 0.7 for a metal's p."}, "notes": ["Our DFT code projects the states on free atoms' orbitals, made orthogonal by Löwdin's method, and our own script averages over energy, so counts and shares are approximate.", "A shell's centre is the mean energy of the middle 80% of its filled states, over all its element's atoms, and its marks are the means around their 10% and 90% points. Its count includes its share of the bonds, so a formally empty shell has one too.", "Energies are from the Fermi level, and states are counted down to −17 eV. A shell may have gaps between its marks, so its centre is a mean and needn't be a level. Weight in a distant band can pull a mark far out, and the centre too.", "Densities of states are of both spins, and are converged to about 5%, except beside narrow peaks and in dips. Those at the Fermi level are averaged over about 0.1 eV, so beside a steep edge they take in its tail.", "The rest of the states lies in shells that aren't named, such as most elements' outer s, or in no orbital, as between the atoms. Most metals' empty p shells aren't projected on, so their neighbours' counts and shares take in part of that weight.", "The d shell of Sc is wide enough to take in part of the neighbours' states, so its weight in the filled states and at the Fermi level can be too high.", "The remaining notes are on the crystal's structure and ground state.", "r²SCAN puts the magnetic metals Cr, Fe and Co too low in energy beside many of their compounds, so one that has been made can seem unstable, most of all where that element is among its competing phases.", "r²SCAN can give a metal moments that are too large, or that the real one lacks, and can choose the wrong order."], "structure": {"cell": {"a": 3.796, "c": 17.776}, "sites": [["Sc", "3a", 0, 0, 0], ["Cr", "3b", 0, 0, 0.5], ["As", "6c", 0, 0, 0.2424]], "relaxed_in": "r²SCAN", "starting_structure": "a calculated one from the Alexandria database"}, "values": {"filled_shells": {"Sc 3d": {"electrons_per_atom": 1.8, "centre_eV": -2.85, "lower_mark_eV": null, "upper_mark_eV": -1.0}, "Cr 3d": {"electrons_per_atom": 4.9, "centre_eV": -2.49, "lower_mark_eV": -4.8, "upper_mark_eV": -1.3}, "As 4s": {"electrons_per_atom": 1.6, "centre_eV": -11.24, "lower_mark_eV": -12.2, "upper_mark_eV": -9.5}, "As 4p": {"electrons_per_atom": 4.0, "centre_eV": -3.22, "lower_mark_eV": -5.1, "upper_mark_eV": -1.4}}, "states_at_the_fermi_level_per_eV_per_atom": 0.11, "mean_states_per_eV_per_atom_in_ranges_from_the_fermi_level": {"−1.5 to 0 eV": 0.34, "−0.3 to 0 eV": 0.13, "0 to 0.3 eV": 0.1, "0 to 1.5 eV": 0.54}, "shares_at_the_fermi_level_percent": {"As 4p": 38, "Sc 3d": 34, "Cr 3d": 24, "As 4s": 1, "the rest": 4}, "states_at_the_fermi_level_per_eV_per_atom_of_its_element": {"Sc 3d": 0.15, "Cr 3d": 0.1, "As 4s": 0.002, "As 4p": 0.083}}, "ground_state": {"method": "r²SCAN", "program": "our DFT code", "energy_above_hull_meV_per_atom": 62, "magnetic_order": "ferromagnetic"}, "notes_on_the_results": {"notes": ["Part of Sc 3d lies far down, among the s bands, which pull its lower mark down to −8.0 eV, so that isn't given as a value.", "Within 1.5 eV of the Fermi level the density of states, per eV and atom and averaged over about 0.1 eV, is highest (0.99) at +1.30 eV. Within 1.5 eV of the Fermi level it is lowest (0.100) at +0.10 eV."]}, "run_times": {"this_property": ["Our DFT code, r²SCAN single point with density of states (4 atoms, 11×11×11 k-mesh, 20×20×20 k-mesh for the density of states, spin-polarised): 21 s on 16 vCPUs (AMD EPYC)."]}}